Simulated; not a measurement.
{"material": "amorphous Si₅₂Al₄₈ oxynitride with 8% N", "family": "silicate glasses and oxynitrides", "design": {"base": "Al", "second": "Si", "second_percent": 52, "third": null, "third_percent": 0, "fourth": null, "fourth_percent": 0, "nitrogen": 8}, "nominal_atomic_percent": {"Al": 17.83, "N": 5.03, "O": 57.83, "Si": 19.31}, "method": "One cell of this glass, which learned potentials quenched from the melt and DFT then relaxed. One cell's values scatter about the glass's. Springs kept the hot anions from pairing. So fast a quench leaves more disorder than a real glass has, and the composition may really crystallise or unmix. VASP then calculated the cells in r²SCAN+rVV10 at one k-point, without spin. A cell counts as relaxed if no force is over 0.15 eV/Å. A learned potential proposes how the ions follow a strain or a field, and directions in which it slides are pinned. That can leave one cell's modulus a fifth too high. The moduli are Voigt's averages, an upper bound. Neighbours are counted within 1.32 times the cation's usual distance to its three nearest anions, and their means are over the cations. The mean bond length averages each kind of bond's median. The formation energy is from the elements' crystals and molecules, whose runs had their own cutoff and k-meshes, with no correction. The electrons' responses are plain r²SCAN's. The spectrum is of independent electrons on a finer mesh, with the empty bands raised by HSE06's shift. Tauc's line is fitted where α is 30,000 to 200,000 per cm, and no gap is given where it ends well below the cells' lowest transitions. The index is at 633 nm, from ε∞ in a finite field, with that spectrum's dispersion.", "check_against_measurements": {"summary": "Against measurements on dense films and bulk glasses of oxides and oxynitrides, this method's mean error, and its root-mean-square error in a change, were: density 1% low and 5% (45 cases); Young's modulus 18% low and 21% (29 cases); index 1% high and 3% (34 cases); dielectric constant κ 3% low and 37% (76 cases); Tauc gap 13% low and 23% (31 cases, and 1 with no value). Over amorphous materials of all sorts, they were 1% high and 2% for 50 bond lengths, and 1% high and 13% for 53 coordination numbers. No formation energy or thermal conductivity was compared.", "properties": {"density": {"bar": "met", "least_change_taken_as_resolved": "12%"}, "Young's modulus": {"bar": "missed, with an error in a change of 21% (23% among films), against a bar of 11% and 64% for predicting no change", "least_change_taken_as_resolved": "26%"}, "refractive index": {"bar": "missed, with an error in a change of 4.1% among films, against a bar of 3.5% and 19% for predicting no change", "least_change_taken_as_resolved": "7%"}, "dielectric constant κ": {"bar": "missed, with an error in a change of 37% (45% among films), against a bar of 15% and 90% for predicting no change", "least_change_taken_as_resolved": "57%"}, "Tauc gap": {"bar": "missed, with an error in a change of 23%, against a bar of 9% and 39% for predicting no change", "least_change_taken_as_resolved": "26%"}, "mean bond length": {"bar": "missed, with an error in a change of 2.7% among films, against a bar of 2% and 22% for predicting no change", "least_change_taken_as_resolved": "4%"}, "mean coordination number": {"bar": "missed, with an error in a change of 13% (15% among films), against a bar of 10% and 69% for predicting no change", "least_change_taken_as_resolved": "17%"}}}, "atoms_in_the_cell": {"Al": 17, "N": 5, "O": 56, "Si": 19}, "density_g_per_cm3": 2.689, "youngs_modulus_gpa": 110.564, "mean_coordination": 4.083, "mean_bond_length_angstrom": 1.712, "formation_energy_ev_per_atom": -2.877, "bulk_modulus_gpa": 77.862, "shear_modulus_gpa": 43.759, "failures": [], "structure_from_the_learned_potential": {"cubic_cell_side_angstrom": 10.671, "positions_angstrom": {"Al": [[6.952, 9.107, 6.011], [2.187, 3.079, 8.925], [3.658, 5.867, 2.876], [1.578, 8.251, 10.054], [8.811, 0.308, 9.474], [10.298, 10.626, 6.523], [4.754, 7.067, 0.728], [4.934, 10.097, 0.112], [2.557, 1.686, 6.162], [2.551, 0.738, 3.626], [5.494, 10.446, 3.064], [7.805, 0.393, 1.603], [2.655, 1.734, 0.434], [4.335, 9.58, 5.636], [0.044, 2.667, 4.786], [4.329, 4.214, 7.101], [4.482, 4.456, 0.053]], "N": [[5.817, 9.085, 4.456], [1.431, 1.622, 9.707], [7.634, 2.212, 1.442], [5.74, 3.869, 6.032], [1.846, 2.31, 4.555]], "O": [[2.762, 6.659, 4.128], [8.062, 4.853, 5.136], [3.264, 3.197, 10.338], [1.233, 4.315, 2.639], [7.202, 1.673, 5.183], [3.748, 9.986, 2.977], [7.969, 4.515, 10.367], [6.187, 10.247, 1.428], [10.526, 8.119, 10.356], [7.43, 10.407, 8.624], [3.455, 0.414, 5.272], [1.568, 4.651, 8.582], [7.571, 6.824, 8.924], [9.631, 5.672, 2.66], [1.411, 10.471, 2.631], [3.605, 5.726, 1.069], [5.689, 6.167, 4.661], [7.27, 7.513, 6.499], [9.748, 7.309, 4.737], [7.571, 7.307, 3.307], [3.326, 0.081, 0.681], [4.847, 8.452, 10.488], [4.984, 7.207, 2.523], [4.204, 4.949, 8.808], [5.985, 1.765, 7.561], [0.44, 9.355, 5.719], [8.785, 10.004, 0.415], [8.196, 3.101, 7.076], [2.291, 8.378, 1.037], [1.155, 6.876, 6.245], [10.136, 0.029, 8.337], [8.169, 7.202, 0.595], [10.471, 3.846, 5.999], [2.681, 2.072, 2.213], [8.871, 1.978, 9.847], [3.19, 2.834, 7.338], [1.288, 0.845, 7.073], [3.265, 5.699, 6.748], [8.389, 10.121, 5.889], [2.489, 7.069, 9.167], [9.083, 5.553, 7.389], [6.49, 3.999, 3.313], [5.593, 9.938, 6.912], [4.966, 0.385, 9.373], [5.511, 1.519, 3.073], [3.422, 8.249, 6.112], [9.651, 7.978, 7.342], [1.788, 9.66, 9.061], [3.668, 4.236, 3.507], [9.725, 8.292, 2.265], [8.141, 0.075, 3.295], [9.775, 3.084, 3.424], [5.291, 3.366, 1.104], [5.886, 5.871, 0.066], [9.987, 3.663, 0.918], [9.868, 1.172, 5.247]], "Si": [[9.007, 4.337, 6.377], [2.389, 3.338, 3.237], [2.671, 6.913, 5.691], [10.592, 7.875, 5.996], [10.275, 4.206, 2.404], [8.574, 3.09, 0.298], [6.482, 4.727, 4.745], [7.461, 6.053, 10.333], [8.366, 6.979, 7.544], [2.567, 9.736, 1.795], [5.994, 0.278, 8.188], [6.788, 2.601, 6.466], [9.331, 8.365, 0.689], [8.37, 0.652, 4.753], [6.046, 7.488, 3.757], [6.208, 2.77, 2.258], [1.109, 0.365, 8.697], [9.187, 7.109, 3.249], [2.73, 5.725, 8.425]]}}, "structure_relaxed_by_dft": {"cubic_cell_side_angstrom": 10.654, "positions_angstrom": {"Al": [[6.942, 9.099, 6.012], [2.176, 3.068, 8.917], [3.632, 5.872, 2.867], [1.58, 8.235, 10.038], [8.8, 0.294, 9.453], [10.286, 10.604, 6.507], [4.738, 7.06, 0.727], [4.918, 10.082, 0.115], [2.564, 1.684, 6.156], [2.552, 0.74, 3.622], [5.486, 10.434, 3.061], [7.798, 0.388, 1.597], [2.643, 1.728, 0.436], [4.325, 9.561, 5.628], [0.049, 2.669, 4.778], [4.336, 4.205, 7.1], [4.468, 4.451, 0.057]], "N": [[5.811, 9.079, 4.451], [1.419, 1.613, 9.701], [7.627, 2.206, 1.443], [5.735, 3.86, 6.02], [1.855, 2.317, 4.55]], "O": [[2.73, 6.648, 4.12], [8.05, 4.866, 5.135], [3.248, 3.195, 10.334], [1.24, 4.311, 2.62], [7.201, 1.671, 5.175], [3.742, 9.958, 2.976], [7.95, 4.506, 10.348], [6.172, 10.234, 1.423], [10.51, 8.101, 10.33], [7.417, 10.364, 8.613], [3.453, 0.411, 5.263], [1.557, 4.638, 8.57], [7.539, 6.812, 8.906], [9.608, 5.659, 2.641], [1.398, 10.457, 2.636], [3.589, 5.722, 1.068], [5.67, 6.164, 4.653], [7.251, 7.499, 6.485], [9.731, 7.285, 4.734], [7.555, 7.296, 3.291], [3.307, 0.072, 0.68], [4.824, 8.44, 10.464], [4.962, 7.208, 2.521], [4.2, 4.937, 8.8], [6.001, 1.763, 7.564], [0.45, 9.338, 5.699], [8.778, 9.988, 0.41], [8.196, 3.108, 7.068], [2.271, 8.348, 1.048], [1.148, 6.858, 6.26], [10.12, 0.021, 8.315], [8.152, 7.196, 0.593], [10.47, 3.858, 5.98], [2.687, 2.064, 2.212], [8.845, 1.965, 9.814], [3.195, 2.823, 7.337], [1.29, 0.843, 7.056], [3.259, 5.677, 6.736], [8.383, 10.105, 5.883], [2.488, 7.058, 9.148], [9.085, 5.558, 7.39], [6.492, 4.003, 3.303], [5.58, 9.933, 6.896], [4.95, 0.39, 9.361], [5.501, 1.52, 3.078], [3.428, 8.221, 6.11], [9.628, 7.985, 7.333], [1.786, 9.636, 9.038], [3.676, 4.241, 3.497], [9.716, 8.281, 2.26], [8.135, 0.065, 3.285], [9.768, 3.075, 3.411], [5.291, 3.365, 1.098], [5.867, 5.862, 0.074], [9.977, 3.65, 0.899], [9.865, 1.172, 5.235]], "Si": [[9.006, 4.347, 6.369], [2.397, 3.338, 3.23], [2.66, 6.893, 5.69], [10.572, 7.863, 5.988], [10.262, 4.198, 2.385], [8.556, 3.079, 0.287], [6.47, 4.728, 4.737], [7.44, 6.042, 10.319], [8.35, 6.976, 7.536], [2.553, 9.711, 1.802], [5.985, 0.273, 8.179], [6.789, 2.6, 6.457], [9.318, 8.353, 0.685], [8.369, 0.65, 4.74], [6.033, 7.485, 3.751], [6.205, 2.767, 2.255], [1.106, 0.362, 8.68], [9.172, 7.095, 3.241], [2.722, 5.71, 8.411]]}}, "run_times": ["melt and quench on the learned potential PET-MAD-S 1.6 (with VASP's single points, to correct its pressure), 6 runs (97 to 102 atoms): 4,628 to 7,487 s each on 4 vCPUs (AMD EPYC).", "r²SCAN+rVV10 relaxation in VASP, 6 runs (97 to 102 atoms): 222 to 410 s each on 16 vCPUs (AMD EPYC, Intel Xeon).", "r²SCAN response to a field in VASP, 4 runs (97 to 102 atoms): 711 to 1,221 s each on 16 vCPUs (AMD EPYC, Intel Xeon).", "r²SCAN response to a field in VASP (again, by damped steps, as the Born charges had missed their sum rule), 2 runs (97 to 102 atoms): 886 to 1,601 s each on 16 vCPUs (AMD EPYC).", "r²SCAN+rVV10 force constants in VASP, 4 runs (97 to 102 atoms): 492 to 578 s each on 16 vCPUs (AMD EPYC).", "r²SCAN+rVV10 elastic constants in VASP, 5 runs (97 to 102 atoms): 504 to 928 s each on 16 vCPUs (AMD EPYC, Intel Xeon).", "HSE06 levels in VASP, 4 runs (97 to 102 atoms): 73 to 162 s each on 16 vCPUs (AMD EPYC, Intel Xeon).", "r²SCAN optical spectrum in VASP, 4 runs (97 to 102 atoms): 435 to 549 s each on 16 vCPUs (AMD EPYC).", "r²SCAN+rVV10 elastic constants in VASP, with no result: 918 s on 16 vCPUs (Intel Xeon)."]}